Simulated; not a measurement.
{"film": "amorphous In–Zn oxide (In:Zn = 5:1)", "defect": "an oxygen vacancy", "series": "Oxygen vacancies in amorphous In–Zn oxide (In:Zn = 5:1), from site to site", "method": "Plane-wave PAW DFT in our DFT code, at the one k-point (¼, ¼, ¼) and at the film's own fixed lattice. r²SCAN found the structures, with the middle of a smooth cutoff at 330 eV in the searches and then at 540 eV. HSE06, DD-PBE0 and HISS are single points at those structures, at 510 eV. DD-PBE0 has 1/ε∞ = 0.244 of exact exchange, by the film's calculated ε∞, and HISS is a double range-separated hybrid. An even number of electrons was relaxed without spin, and then tested for a lower magnetic state in r²SCAN, but in the hybrids only at saddles with a narrow gap. \"HSE06, relaxed\" is no single point, but has each structure converged again in HSE06. At each charge DFT relaxed starting structures about the site, and for a full shell that stayed there a learned potential proposed more. The lowest form at the site was taken, which needn't be the lowest in the cell. Where hops were searched, it then settled, step by step, into any lower minimum that it reaches with its electrons kept, either over less than 0.2 eV or, if that minimum is no hop away, by a way no higher than its lowest hop. Values are for the settled form unless they say otherwise. A vacancy lies at that O site of the perfect film which is left over when all O are matched to those by the least movement, so it can move while trapped electrons stay on some of the same metals. An ionised one often settles at another site, and its main level then includes that move. Annealing, which wasn't done, would let an ionised one find lower sites and the glass close up further about it, and so raise its levels. A formation energy has the Fermi level at the conduction edge, counts O from ½O₂ and H from ½H₂ at rest, and has Kumagai and Oba's correction for a charge's images. A level (q/q′) is the Fermi level at which those charges tie. Levels are counted from the same method's conduction edge in the perfect cell, with its atoms at rest, so a negative one is in the gap and a positive one in the band. That edge is at Γ, from a 2×2×2 mesh. Electrons that spread over more than a quarter of the atoms are the band's, and give no value. Atoms' shares and charges, lengths and harmonic wavenumbers are r²SCAN's. A free energy adds the ideal gas and three modes for each atom that comes or goes, and no other change in the film's vibrations or edges. To see whether the glass itself had relaxed, each full shell's form was undone, with any missing O put back in the best of up to 25 holes. A form one hop away wasn't, and may include such a gain. It's the end of one of the lowest few hops, and others may end lower. In, Ga and Zn count as bonded to O within 2.65, 2.35 and 2.5 Å, and to H within 2.45, 2.2 and 2.25. A bond to O is broken or made if it passes that by 0.15 Å on both sides. Coordinates are in Å from the O, the vacant site, the H or the middle of two H.", "film's_making": "The film is modelled by 7 cubic, periodic and stoichiometric cells of 174 atoms, with no surface and no hydrogen of their own. A learned potential cooled each from a melt, at 30 K/ps from 1,900 to 700 K, at no pressure. Most compositions were cooled more slowly, but those like this one then tend to crystallise. 1 more of this film's cells was dropped for beginning to crystallise. r²SCAN relaxed the cells to zero pressure, though a cube keeps a shear stress of about 1 GPa, and aged them: it put a vacancy (neutral, and +2) or a proton at each O, or a hydride beside each metal atom, relaxed, undid that and relaxed again, and kept any form that was over 0.04 eV lower with no O–O or metal–metal bond. A wider search can still find lower ones. A sputtered or ALD film isn't made so, and its structure may differ.", "known_errors": "At 34 sites r²SCAN's search was repeated with twice the effort and another seed. Of their 60 forms, 49 kept their energy within 0.05 eV. Seven came out lower, by up to 0.4 eV (about 30% of r²SCAN's gap), and four higher, by up to 0.75. Forms in five compositions were relaxed again in cells eight times as large, in r²SCAN at the lower cutoff and with no new search. Some bare vacancies then gave their electrons to the band, and fell by 0.4 to 1.5 eV (30% of r²SCAN's gap or more), so the small cell can hold forms that a film wouldn't. They were all three neutral ones whose filled level lay within 0.3 eV of the conduction edge, three of 13 from there to 0.7, and seven of nine at +1 within 0.6, but none of 13 deeper forms. With electrons kept at the defect, 39 levels moved by 0.05 eV (root mean square; 4% of that gap), and 81 formation energies by 0.06, but 20 others, in which more than five atoms move over 0.5 Å, by 0.18 (15%). At the same structures, 16 r²SCAN levels differed in VASP by 0.04 eV, and 40 formation energies by 0.07 (root mean squares; 3 and 5% of the gap). From each method's conduction edge, 29 levels lay on average 0.57 eV higher in r²SCAN than in the RPA with G₀W₀'s edge, and 0.40 higher in HSE06 (19 and 14% of G₀W₀'s gap). DD-PBE0's and HISS's differed from the RPA's by 2 and 5% of it (root mean squares), though their gaps are 17% wider. Where the ionised vacancy barely stays at its site, how far it settles depends on the search. ", "lab_check": "We found no measured thermodynamic level or formation energy of this defect in an amorphous film, so those and their trends with composition are unchecked. In crystalline ZnO, each method makes the vacancy deep, with no stable +1 charge, as is observed. Its filled level's depth there was 32% (1.0 eV) less than its absorption peak's energy in HSE06, which misses our bar of 0.8 eV, and 9 to 11% less in DD-PBE0 and HISS. With no bar set, 53 neutral vacancies' filled levels in amorphous InGaZnO₄ were compared with the mean optical depths of states in two sorts of transistor, which were put down to vacancies only by comparison with DFT. On average HSE06's were 17 and 31% too shallow, DD-PBE0's 36 and 13% too deep, and HISS's within 15%. HSE06's gap of amorphous InGaZnO₄ is 21% under measured ones, and DD-PBE0's and HISS's are 8 to 9% over.", "cell": {"atoms": "In60 Zn12 O102", "side_Å": 13.24, "film's_density_g/cm³": 6.63}, "site": "cell 3, site 108 (In3), an O that was chosen at random, apart from its cell's others", "that_O_in_the_perfect_film": {"its_metals_(and_how_many_O_each_has)": "In at 2.03 Å (5 O), In at 2.06 Å (6 O), In at 2.08 Å (6 O)", "Bader_charge_e": -1.28, "electron's_potential_energy_over_the_mean_at_O_eV": 0.02, "atoms_within_3.5_Å_xyz": "O 0.00 0.00 0.00; In -1.93 0.61 0.04; In 1.60 -0.25 -1.28; In 0.77 -0.64 1.83; O 0.40 -2.70 1.09; O 2.78 -0.49 0.86; O -1.77 1.64 1.89; O 1.14 -2.30 -1.73; O 1.85 1.91 -1.66; O -2.36 0.06 -2.09; O 1.26 1.40 2.54; O -2.87 -1.37 0.49; O -1.40 -1.03 2.79; O -1.12 2.71 -1.57; O 0.59 0.11 -3.42"}, "cell's_gap_eV": {"r²SCAN": 0.94, "HSE06": 1.91, "DD-PBE0": 2.54, "HISS": 2.8, "HSE06, relaxed": 2.0}, "calculated_static_permittivity_in_the_correction": 15.4, "charges": [{"charge": "+2", "starting_structures": "29, of which 13 went to another place or bonding", "has_settled_at_another_O_site": {"its_metals_(and_how_many_O_each_has)": "In at 2.11 Å (5 O), In at 2.15 Å (6 O), In at 2.20 Å (6 O), In at 2.35 Å (6 O)", "Bader_charge_e": -1.29, "electron's_potential_energy_over_the_mean_at_O_eV": 0.28}, "from_the_chosen_site_Å": 3.13, "film's_change": {"furthest_move": "O by 2.82 Å", "move_over_0.5_Å": "1 O", "bonds_broken": "4 In–O", "bonds_made": "2 In–O"}, "atoms_within_3.5_Å_xyz": "In 0.49 1.99 1.17; O 1.63 0.35 1.69; In -1.84 0.14 -1.57; In -0.27 -2.46 0.49; In 2.49 -0.06 -0.64; O -1.22 -1.81 -1.52; O 1.77 1.95 -0.58; O 1.65 -2.17 -0.15; O -1.62 -1.56 1.70; O 1.59 -0.85 -2.39; O -2.91 0.74 0.08; O -0.59 1.37 -2.64; O -0.92 3.20 0.06", "formation_energy_eV": {"r²SCAN": 2.24, "HSE06": 2.28, "DD-PBE0": 2.85, "HISS": 3.41, "HSE06, relaxed": 2.37}, "of_which_the_images'_correction_in_r²SCAN_eV": 0.35, "a_lower_form_one_hop_away": {"hop": "the vacancy moves", "barrier_in_r²SCAN_eV": 0.72, "formation_energy_eV": {"r²SCAN": 1.19, "HSE06": 1.18, "DD-PBE0": 1.76, "HISS": 2.12, "HSE06, relaxed": 1.31}}, "formation_energy_at_the_chosen_site,_before_it_settles_eV": {"r²SCAN": 3.09, "HSE06": 3.13, "DD-PBE0": 3.7, "HISS": 4.18, "HSE06, relaxed": 3.25}}, {"charge": "+1", "starting_structures": "3, of which 1 gave electrons to the conduction band", "trapped_electrons": {"of_the_highest_filled_level": "In with 5 O has 14% (and gains 0.29 e), In with 5 O has 11% (and gains 0.26 e), In with 5 O has 6% (and gains 0.14 e)", "closest_of_those_metals": "In–In at 3.32 Å, against 3.24 in the perfect film"}, "film's_change": {"furthest_move": "O by 0.99 Å", "move_over_0.5_Å": "1 O and 1 In", "bonds_broken": "1 In–O", "bonds_made": "1 In–O"}, "trapped_electrons'_Kohn–Sham_level_eV": {"r²SCAN": -0.25, "HSE06": -0.64, "DD-PBE0": -1.22, "HISS": -1.09, "HSE06, relaxed": -0.61}, "formation_energy_eV": {"r²SCAN": 3.3, "HSE06": 3.27, "DD-PBE0": 3.56, "HISS": 4.15, "HSE06, relaxed": 3.34}, "of_which_the_images'_correction_in_r²SCAN_eV": 0.11}, {"charge": "0", "starting_structures": "28", "trapped_electrons": {"of_the_highest_filled_level": "In with 5 O has 14% (and gains 0.49 e), In with 5 O has 12% (and gains 0.45 e), In with 5 O has 7% (and gains 0.22 e)", "closest_of_those_metals": "In–In at 3.10 Å, against 3.24 in the perfect film"}, "film's_change": {"furthest_move": "O by 0.89 Å", "move_over_0.5_Å": "1 O and 1 In", "bonds_broken": "1 In–O", "bonds_made": "1 In–O"}, "atoms_within_3.5_Å_xyz": "In -1.49 0.70 -0.14; In 1.46 -0.16 -1.12; In 0.69 -0.62 1.85; O -2.03 -1.45 0.23; O 2.67 -0.43 0.85; O 0.45 -2.65 1.11; O -1.67 1.63 1.82; O 1.03 -2.18 -1.72; O 1.76 1.94 -1.65; O 1.23 1.41 2.52; O -2.35 0.06 -2.15; O -1.10 2.63 -1.54; O -1.42 -1.05 2.83; In -0.45 -3.34 -0.89", "trapped_electrons'_Kohn–Sham_level_eV": {"r²SCAN": -0.3, "HSE06": -0.74, "DD-PBE0": -1.33, "HISS": -1.17, "HSE06, relaxed": -0.88}, "formation_energy_eV": {"r²SCAN": 3.28, "HSE06": 3.06, "DD-PBE0": 3.08, "HISS": 3.6, "HSE06, relaxed": 3.08}}], "level_(+2/0)_from_the_conduction_edge_eV": {"r²SCAN": 0.52, "HSE06": 0.39, "DD-PBE0": 0.11, "HISS": 0.09, "HSE06, relaxed": 0.35}, "that_level_with_the_lower_forms_one_hop_away_eV": {"r²SCAN": 1.05, "HSE06": 0.94, "DD-PBE0": 0.66, "HISS": 0.74, "HSE06, relaxed": 0.89}, "stable_charge_at_the_conduction_edge,_before_any_hop": {"r²SCAN": "+2", "HSE06": "+2", "DD-PBE0": "+2", "HISS": "+2", "HSE06, relaxed": "+2"}, "those_methods_agree_on_it": true, "levels_with_every_charge_at_the_chosen_site_eV": {"(+2/0)": {"r²SCAN": 0.1, "HSE06": -0.03, "DD-PBE0": -0.31, "HISS": -0.29, "HSE06, relaxed": -0.09}, "(+2/+1)": {"r²SCAN": 0.21, "HSE06": 0.14, "DD-PBE0": -0.14, "HISS": -0.03, "HSE06, relaxed": 0.09}, "(+1/0)": {"r²SCAN": -0.01, "HSE06": -0.21, "DD-PBE0": -0.49, "HISS": -0.55, "HSE06, relaxed": -0.26}}, "correlation_energy_U_there,_the_second_electron's_level_less_the_first's_eV": {"r²SCAN": -0.22, "HSE06": -0.35, "DD-PBE0": -0.35, "HISS": -0.53, "HSE06, relaxed": -0.35}, "notes": ["At charge +1, in r²SCAN, the highest filled level lies over the conduction edge or within 0.6 eV of it, so in a larger cell the band may take its electrons.", "At charge 0, in r²SCAN, the highest filled level lies over the conduction edge or within 0.3 eV of it, so in a larger cell the band may take its electrons."], "note_on_the_runs": "A run of rough relaxations has up to four, with the time of all and the steps of the longest.", "run_times": ["rough r²SCAN relaxations of a search, in our DFT code, 17 runs (173 to 174 atoms): 42 to 680 s each on 8 vCPUs (AMD EPYC, Intel Xeon).", "relaxations with a learned potential, and not DFT, 2 runs (173 atoms): 6 to 8 s each on one shared H100.", "rough r²SCAN relaxations of a search, in our DFT code, 19 runs (173 to 174 atoms): 135 to 1,236 s each on 4 vCPUs (AMD EPYC, Intel Xeon).", "r²SCAN relaxation and single point, in our DFT code, 5 runs (173 to 174 atoms): 207 to 835 s each on 8 vCPUs (AMD EPYC, Intel Xeon).", "single points in HSE06, DD-PBE0, HISS, with the search for lower states, in our DFT code, 5 runs (173 to 174 atoms): 44 to 141 s each on one H100.", "HSE06 relaxation and single point, in our DFT code, 5 runs (173 to 174 atoms): 23 to 59 s each on one H100.", "the molecule O₂ in each method, in our DFT code (2 atoms): 76 s on one H200.", "r²SCAN force constants by finite differences, in our DFT code (174 atoms): 205 s on 8 vCPUs (AMD EPYC).", "single points in r²SCAN, HSE06, DD-PBE0, HISS, with the search for lower states, in our DFT code (174 atoms): 148 s on one H100.", "single points in HSE06, with the search for lower states, in our DFT code (174 atoms): 44 s on one H100."]}